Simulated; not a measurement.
{"material": "amorphous Ta₀.₈Sr₀.₂O₂.₂ on GaN", "family": "amorphous insulators on GaN and silicon carbide", "design": {"channel": "GaN", "host": "Ta", "guest": "Sr", "share": 0.2, "nitrogen": 0}, "what": "one cell of amorphous Ta₀.₈Sr₀.₂O₂.₂", "formula": "Sr6Ta24O66", "method": "Quenched from the melt with the learned potential PET-MAD, which also gave the vibrations, and relaxed with its cell in r²SCAN (our DFT code). The gap with vibrations is from one snapshot, so its difference from the gap at rest is noisy. A gap is at Γ. It passes over one filled level for every 20 anions, and up to as many empty ones that are spread over fewer than ten atoms. The optical permittivity is from r²SCAN in VASP.", "check_against_measurements": {"summary": "Barriers for holes were compared with 18 photoemission values from three groups, mostly of simple oxides on GaN. A change of insulator within one group's values was 0.63 eV off, against 1.03 eV for predicting no change, but among the metal oxides alone it was hardly better than predicting no change. Barriers for electrons failed the same check (1.6 eV off, no better than no change), and oxynitrides, the interface's own dipole and the other properties are unchecked.", "properties": {"barrier for holes": {"bar": "missed, with an error in a change of 0.63 eV, where 0.5 was allowed and predicting no change gives 1.03", "least_change_taken_as_resolved": "0.65 eV"}}, "failed": {"barrier for electrons": "an error in a change of 1.63 eV, against a bar of 0.50 and 1.60 for predicting no change"}}, "known_limit": "Against 12 measured cases on GaN and SiC, ten of this method's conduction edges were within about 0.8 eV, as often high as low. MgO's was about 3 eV too low, and that of an oxide of Al and Ti 1.5 eV too high. So a change in the barrier for electrons between insulators was no better than predicting none.", "caveats": ["By our own rule, a cell is partly crystallised if its cations' strongest Bragg peak is over half a perfect crystal's. Glassy ones have 0.15 to 0.4 of it, and some lie between.", "The hybrid's gaps of these glasses can miss those of real films by about 2 eV either way. Silica's is 9.9 eV against a measured 8.9 (Afanas'ev and Stesmans, 2000), and MgO's barriers on GaN are 2.3 eV for holes and 0.1 for electrons, against a measured 1.2 and 2.8 (Supardan and colleagues, 2019)."], "quench_ps": 14.1, "partly_crystallised": false, "density_g_cm3": 6.331, "optical_permittivity_zz": 3.425, "gap_ev": {"r2scan": 4.243, "hse06": 5.323, "dielectric_dependent_pbe0": 6.49, "dielectric_dependent_pbe0_with_vibrations": 6.101}, "cations": {"Sr": {"anions_around": 6.0, "median_bond_angstrom": 2.555}, "Ta": {"anions_around": 5.583, "median_bond_angstrom": 1.962}}, "largest_force_left_ev_angstrom": 0.033, "structure_from_learned_potential": {"lattice_angstrom": [[11.63, 0.0, 0.0], [0.0, 11.63, 0.0], [0.0, 0.0, 11.63]], "sites_fractional": [["O", 0.892, 0.8237, 0.2484], ["Ta", 0.3588, 0.6146, 0.7972], ["O", 0.4267, 0.7868, 0.5013], ["O", 0.6529, 0.8743, 0.166], ["Ta", 0.2159, 0.4781, 0.3618], ["O", 0.7888, 0.4402, 0.3262], ["O", 0.1539, 0.5287, 0.5183], ["Ta", 0.71, 0.5682, 0.3957], ["O", 0.8878, 0.81, 0.0361], ["O", 0.7915, 0.7247, 0.7894], ["O", 0.7412, 0.6631, 0.0168], ["O", 0.6972, 0.3778, 0.7335], ["O", 0.9239, 0.3382, 0.7548], ["O", 0.7997, 0.1401, 0.7286], ["Ta", 0.1004, 0.6414, 0.6177], ["Ta", 0.1486, 0.7635, 0.9203], ["O", 0.6487, 0.739, 0.5879], ["O", 0.3953, 0.8543, 0.247], ["Ta", 0.3817, 0.9331, 0.8374], ["O", 0.6665, 0.4776, 0.5245], ["O", 0.8624, 0.2703, 0.9644], ["O", 0.735, 0.1345, 0.118], ["Ta", 0.5574, 0.8751, 0.5736], ["Ta", 0.4787, 0.8671, 0.1201], ["Ta", 0.8722, 0.1086, 0.9847], ["O", 0.7258, 0.6437, 0.2436], ["O", 0.321, 0.3126, 0.0299], ["O", 0.5686, 0.1785, 0.6696], ["O", 0.5188, 0.0239, 0.8803], ["O", 0.5066, 0.5773, 0.8732], ["O", 0.6156, 0.2196, 0.8889], ["O", 0.9752, 0.063, 0.8811], ["Ta", 0.8913, 0.2428, 0.6287], ["Sr", 0.1018, 0.1369, 0.4068], ["O", 0.0993, 0.9517, 0.2852], ["Ta", 0.5865, 0.5731, 0.0101], ["O", 0.3797, 0.4603, 0.4291], ["O", 0.2752, 0.461, 0.2086], ["Ta", 0.3864, 0.2939, 0.4732], ["O", 0.3944, 0.2673, 0.2912], ["O", 0.2912, 0.2413, 0.6091], ["O", 0.3066, 0.4686, 0.8296], ["O", 0.956, 0.3609, 0.5146], ["O", 0.6834, 0.446, 0.9687], ["Ta", 0.6532, 0.0867, 0.7723], ["O", 0.4287, 0.9568, 0.6537], ["O", 0.6017, 0.9552, 0.452], ["O", 0.9533, 0.0432, 0.1153], ["Ta", 0.8912, 0.6884, 0.9139], ["Ta", 0.409, 0.3515, 0.1539], ["Ta", 0.3209, 0.0797, 0.6115], ["O", 0.2781, 0.6661, 0.9477], ["O", 0.1165, 0.7754, 0.5451], ["O", 0.5519, 0.6182, 0.3873], ["O", 0.8756, 0.866, 0.6031], ["Sr", 0.5654, 0.1119, 0.3198], ["Ta", 0.8122, 0.7307, 0.6248], ["O", 0.4624, 0.3664, 0.6125], ["Ta", 0.7973, 0.3854, 0.8635], ["O", 0.9622, 0.2461, 0.2979], ["Ta", 0.6055, 0.1309, 0.0297], ["Sr", 0.1863, 0.4787, 0.0061], ["O", 0.552, 0.2797, 0.4419], ["O", 0.7582, 0.2494, 0.5316], ["Ta", 0.7667, 0.7678, 0.1532], ["Sr", 0.4076, 0.2849, 0.813], ["O", 0.1213, 0.8391, 0.065], ["Sr", 0.2484, 0.854, 0.3987], ["Ta", 0.4166, 0.6255, 0.4745], ["Ta", 0.9377, 0.3838, 0.3599], ["O", 0.9982, 0.1366, 0.587], ["O", 0.3126, 0.0839, 0.7801], ["O", 0.0568, 0.4821, 0.3055], ["O", 0.4992, 0.4883, 0.1166], ["Ta", 0.6223, 0.3311, 0.5881], ["O", 0.213, 0.8888, 0.8351], ["O", 0.392, 0.1183, 0.4639], ["Ta", 0.0098, 0.9042, 0.1658], ["O", 0.1963, 0.005, 0.5537], ["O", 0.7359, 0.0367, 0.9261], ["O", 0.3927, 0.5973, 0.6341], ["O", 0.1902, 0.6613, 0.7538], ["Sr", 0.0364, 0.9608, 0.7046], ["O", 0.5382, 0.2572, 0.1083], ["O", 0.0038, 0.7877, 0.8335], ["O", 0.5096, 0.0322, 0.1219], ["O", 0.8183, 0.6565, 0.4655], ["O", 0.4187, 0.7825, 0.7912], ["O", 0.875, 0.5247, 0.8808], ["O", 0.5273, 0.7165, 0.0706], ["O", 0.0432, 0.6345, 0.9739], ["O", 0.2854, 0.6436, 0.38], ["O", 0.648, 0.9443, 0.6961], ["O", 0.944, 0.6244, 0.6477], ["O", 0.2168, 0.3228, 0.4082], ["O", 0.3733, 0.8946, 0.9977]]}, "structure_after_r2scan": {"lattice_angstrom": [[11.677, -0.251, 0.1], [-0.251, 11.862, -0.145], [0.1, -0.145, 11.226]], "sites_fractional": [["O", 0.8813, 0.8341, 0.2535], ["Ta", 0.3617, 0.627, 0.8011], ["O", 0.4341, 0.7767, 0.4859], ["O", 0.6653, 0.8944, 0.2026], ["Ta", 0.208, 0.4694, 0.3646], ["O", 0.789, 0.4351, 0.2971], ["O", 0.1401, 0.5208, 0.5196], ["Ta", 0.7083, 0.5502, 0.3854], ["O", 0.883, 0.8096, 0.0348], ["O", 0.7894, 0.7124, 0.8005], ["O", 0.766, 0.6374, 0.027], ["O", 0.7339, 0.3507, 0.7085], ["O", 0.9322, 0.3081, 0.7622], ["O", 0.7952, 0.1056, 0.7013], ["Ta", 0.0977, 0.6431, 0.6159], ["Ta", 0.1527, 0.7729, 0.9161], ["O", 0.64, 0.7349, 0.6117], ["O", 0.4017, 0.836, 0.2305], ["Ta", 0.4028, 0.9458, 0.8234], ["O", 0.6684, 0.4459, 0.5056], ["O", 0.8883, 0.2985, 0.998], ["O", 0.7264, 0.1612, 0.1424], ["Ta", 0.5394, 0.8567, 0.5945], ["Ta", 0.5095, 0.8762, 0.1263], ["Ta", 0.8532, 0.136, 0.0053], ["O", 0.7298, 0.6517, 0.2515], ["O", 0.3081, 0.3243, 0.023], ["O", 0.574, 0.1864, 0.7001], ["O", 0.5096, 0.0911, 0.9023], ["O", 0.5129, 0.6107, 0.8705], ["O", 0.7101, 0.2228, 0.9058], ["O", 0.9465, 0.0887, 0.8889], ["Ta", 0.8776, 0.2412, 0.6167], ["Sr", 0.1044, 0.1314, 0.3912], ["O", 0.0959, 0.9505, 0.2818], ["Ta", 0.6035, 0.5765, 0.9969], ["O", 0.3663, 0.4522, 0.4387], ["O", 0.2766, 0.4687, 0.2045], ["Ta", 0.3808, 0.2857, 0.4667], ["O", 0.4, 0.2892, 0.2814], ["O", 0.2933, 0.2407, 0.6157], ["O", 0.3141, 0.4811, 0.8316], ["O", 0.9309, 0.3677, 0.5121], ["O", 0.6732, 0.4514, 0.929], ["Ta", 0.6604, 0.0878, 0.7894], ["O", 0.4036, 0.9597, 0.6213], ["O", 0.615, 0.9467, 0.4936], ["O", 0.9346, 0.0485, 0.1234], ["Ta", 0.8998, 0.6776, 0.9168], ["Ta", 0.4028, 0.3708, 0.1436], ["Ta", 0.298, 0.0767, 0.6054], ["O", 0.2824, 0.6805, 0.9504], ["O", 0.1178, 0.7643, 0.5278], ["O", 0.5513, 0.5918, 0.3827], ["O", 0.8608, 0.8584, 0.6054], ["Sr", 0.6642, 0.0869, 0.3457], ["Ta", 0.8041, 0.7214, 0.6304], ["O", 0.4703, 0.3612, 0.6056], ["Ta", 0.8131, 0.3703, 0.867], ["O", 0.9488, 0.2337, 0.2963], ["Ta", 0.5952, 0.1452, 0.0462], ["Sr", 0.1776, 0.4854, 0.005], ["O", 0.5347, 0.2299, 0.4483], ["O", 0.7469, 0.2219, 0.5063], ["Ta", 0.7567, 0.771, 0.1524], ["Sr", 0.3955, 0.2853, 0.8146], ["O", 0.1139, 0.8551, 0.0575], ["Sr", 0.2527, 0.8496, 0.3873], ["Ta", 0.4143, 0.6154, 0.468], ["Ta", 0.9273, 0.3741, 0.3478], ["O", 0.9843, 0.145, 0.5667], ["O", 0.3228, 0.0848, 0.7801], ["O", 0.0548, 0.4647, 0.2943], ["O", 0.5055, 0.5047, 0.1077], ["Ta", 0.6209, 0.3088, 0.5824], ["O", 0.2439, 0.8932, 0.8492], ["O", 0.3322, 0.1173, 0.441], ["Ta", 0.9961, 0.9123, 0.1622], ["O", 0.1626, 0.005, 0.5714], ["O", 0.7182, 0.0321, 0.9518], ["O", 0.3917, 0.5976, 0.6316], ["O", 0.1931, 0.6687, 0.7525], ["Sr", 0.9946, 0.9807, 0.7097], ["O", 0.5262, 0.2813, 0.0692], ["O", 0.0109, 0.7898, 0.8308], ["O", 0.5183, 0.043, 0.1503], ["O", 0.8081, 0.6375, 0.4745], ["O", 0.4223, 0.7939, 0.7547], ["O", 0.8884, 0.5147, 0.8783], ["O", 0.5918, 0.7383, 0.0721], ["O", 0.0497, 0.6421, 0.9792], ["O", 0.2823, 0.6328, 0.3776], ["O", 0.5824, 0.946, 0.7483], ["O", 0.9428, 0.6286, 0.6535], ["O", 0.2086, 0.3159, 0.4014], ["O", 0.4383, 0.8941, 0.9775]]}, "run_times": ["r²SCAN and HSE06 on the channel's crystal in our DFT code (4 atoms): 11 s on 16 vCPUs (Intel Xeon).", "melt, quench and vibrations of the glass with PET-MAD, 6 runs (96 atoms): 1,939 to 2,238 s each on 4 vCPUs (AMD EPYC).", "r²SCAN relaxation of the glass in our DFT code, 6 runs (96 atoms): 175 to 608 s each on 16 vCPUs (AMD EPYC, Intel Xeon).", "levels of the glass in our DFT code, once with HSE06 and twice with dielectric-dependent PBE0, 6 runs (96 atoms): 215 to 542 s each on 16 vCPUs (AMD EPYC, Intel Xeon).", "melt and quench of the insulator on the channel with PET-MAD, 10 runs (273 atoms): 1,073 to 4,986 s each on 16 vCPUs (AMD EPYC).", "r²SCAN relaxation of the stack in our DFT code, 10 runs (363 atoms): 387 to 642 s each on 16 vCPUs (AMD EPYC, Intel Xeon)."]}